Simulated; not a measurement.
{"formula": "Ho3CuSnS7", "space_group": "P6_3", "property": "Bader charges", "method": {"name": "r²SCAN, with Bader's analysis of the density", "program": "our DFT code", "known_error": "In our tests on ten compounds of lanthanides with 4f in the core, our DFT code's charge on the lanthanide was 0.03 to 0.08 e higher than VASP's, and no other element's differed by more."}, "notes": ["Sites are numbered by element in the order of the structure's list, and are given only where an element's atoms differ by 0.05 e or more.", "A Bader charge is not an oxidation state: in a salt it's usually smaller, and in an alloy it also counts how the atoms share the space.", "Our own script averages the atoms' charges, and gives any maximum of the density on a bond between two like atoms of a non-metal or metalloid to those atoms.", "The values leave out spin–orbit coupling.", "The remaining notes are on the crystal's structure and ground state.", "Ho is calculated as trivalent, with its 4f electrons held in the core, so their moment and levels are left out. Its PAW file is pslibrary's, regenerated with an added f projector that was set by agreement with VASP.", "r²SCAN puts Cu's and Ag's filled d levels too high, so such a compound's gap is typically 0.6 to 1.1 eV too narrow, and can close.", "The ground state's values with spin–orbit coupling are our DFT code's without it, plus the changes that VASP finds in r²SCAN, since our DFT code can't add it with our PAW files that hold 4f electrons in the core."], "structure": {"cell": {"a": 9.67, "c": 6.24}, "sites": [["Ho", "6c", 0.1542, 0.3603, 0], ["Cu", "2a", 0, 0, 0.1189], ["Sn", "2b", "1/3", "2/3", 0.4354], ["S", "2b", "1/3", "2/3", 0.8172], ["S", "6c", 0.082, 0.5599, 0.2533], ["S", "6c", 0.1178, 0.2621, 0.5842]], "relaxed_in": "r²SCAN", "starting_structure": "a calculated one from the Materials Project"}, "values": {"mean_charges_e": {"Ho": 1.99, "Cu": 0.38, "Sn": 1.62, "S": -1.14}, "charges_of_unlike_sites_e": {"S1": -1.08, "S2": -1.09, "S3": -1.21}, "mean_basin_volumes_Å3": {"Ho": 15.5, "Cu": 13.4, "Sn": 16.0, "S": 25.3}}, "ground_state": {"method": "r²SCAN", "program": "our DFT code", "energy_above_hull_meV_per_atom": 21, "magnetic_order_without_4f_moments": "none"}, "run_times": {"this_property": ["Our DFT code, r²SCAN single point with Bader charges (24 atoms, 96 k-points): 65 s on 4 vCPUs (AMD EPYC)."]}}